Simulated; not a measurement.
{"formula": "CaTaO2N", "space_group": "Pmc2_1", "property": "a calculation that gave no result", "of": "relaxed structure and ground state", "method": {"name": "LAK", "program": "VASP 6.6.1", "in_general": "The crystal is relaxed with density functional theory in VASP, a plane-wave PAW code, using LAK, a meta-GGA functional, with spin. DFT starts from a learned potential's guess (PET-MAD or PET-OMat) where that lies near the starting structure, and from the starting structure too where the guess goes far. A few collinear magnetic orders are tried wherever a moment survives, and the relaxation keeps the starting symmetry unless such an order lowers it. All this is at 0 K, for perfectly ordered crystals, without zero-point energy, spin–orbit coupling, a Hubbard U or long-range dispersion forces. VASP gives the energies, forces and stresses, and our own optimiser moves the atoms and the cell, with the stress corrected for the finite cutoff.", "caveats": ["The real crystal has O and N mixed. This is an ordered model of it."]}, "notes": ["Its times may leave out other runs that it had begun."], "structure": {"relaxed_in": null, "starting_structure": "a calculated one from the Materials Project", "before_relaxation": {"space_group": "Pmc2_1", "cell": {"a": 7.858, "b": 5.597, "c": 5.715}, "sites": [["Ca", "2a", 0, 0.2321, 0], ["Ca", "2b", 0.5, 0.2577, 0.0868], ["Ta", "4c", 0.2541, 0.2654, 0.5494], ["O", "2a", 0, 0.332, 0.5555], ["O", "2b", 0.5, 0.1533, 0.5084], ["O", "4c", 0.202, 0.0376, 0.2414], ["N", "4c", 0.296, 0.4643, 0.8212]]}}, "notes_on_the_results": {"notes": ["The electrons did not reach self-consistency."]}, "run_times": {"this_calculation": ["The learned potential PET-MAD, first guess at the structure, which DFT may not use (20 atoms): 10 s on 4 vCPUs (AMD EPYC).", "VASP, LAK single point, with its SCF unconverged, 2 runs (20 atoms, 24 k-points, spin-polarised, light settings): 98 min each on 4 vCPUs (AMD EPYC).", "VASP, check of an input that wasn't run, unfinished: 3 s on 4 vCPUs (AMD EPYC).", "Together these used 13 vCPU-hours."]}}